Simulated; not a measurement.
{"formula": "VCoP2", "space_group": "Pmc2_1", "property": "electric field gradients and quadrupole couplings", "method": {"name": "r²SCAN", "program": "dft", "known_error": "In our tests on 74 crystals, none a known magnet or with a U, 83 quadrupole couplings lay typically 10% from the measured ones, but small ones can be far off, and in four salts with nearly degenerate d orbitals Fe's Mössbauer splittings were mostly 1.6 to 3 times too large."}, "notes": ["The gradients are for atoms at rest. Vzz is the tensor's principal value of largest size. A coupling is the size of eQVzz/h, for the isotope's tabulated quadrupole moment Q (Stone, IAEA, INDC(NDS)-0833, 2021). A site's number counts its element's sites in the structure's order.", "The gradients are those of the magnetic state, whose order, uneven filling of the orbitals or slight distortion can give a site a gradient or an asymmetry that the structure's symmetry forbids. Where it makes a site's atoms differ, the largest is given. An NQR line leaves out the hyperfine field of that order, which would split it.", "The remaining notes are on the crystal's structure and ground state.", "r²SCAN puts the magnetic metals Cr, Fe and Co too low in energy beside many of their compounds, so one that has been made can seem unstable, most of all where that element is among its competing phases."], "caution": "Some of these results are doubtful; see the notes after them.", "values": {"sites": {"V": {"Vzz_1e21_V_per_m2": -4.43, "asymmetry": 0.78, "Vzz_axis": "along c", "isotope": "51V", "quadrupole_coupling_size_MHz": 5.57, "highest_NQR_line_MHz": 1.12}, "Co": {"Vzz_1e21_V_per_m2": 3.05, "asymmetry": 0.08, "isotope": "59Co", "quadrupole_coupling_size_MHz": 30.9, "highest_NQR_line_MHz": 6.62}, "P1": {"Vzz_1e21_V_per_m2": -4.84, "asymmetry": 0.18}, "P2": {"Vzz_1e21_V_per_m2": 4.52, "asymmetry": 0.71}}}, "structure": {"cell": {"a": 3.231, "b": 5.889, "c": 5.191}, "sites": [["V", "2a", 0, 0.0413, 0], ["Co", "2b", 0.5, 0.4461, 0.0048], ["P", "2a", 0, 0.3394, 0.3096], ["P", "2b", 0.5, 0.1952, 0.6898]], "relaxed_in": "r²SCAN", "starting_structure": "a guess, made by putting other elements into another crystal's structure, and relaxing or resizing it with learned potentials"}, "ground_state": {"method": "r²SCAN", "program": "dft", "energy_above_hull_meV_per_atom": 82, "magnetic_order": "antiferromagnetic", "kind_of_order_is_decided_in_this_method": false}, "notes_on_the_results": {"notes": ["By Löwdin's projections, V's d orbitals hold 4.08 electrons, and dxy + dx²−y² − (dxz + dyz)/2 − dz² is −0.08, with z along the axis of Vzz. These counts move charge from anions to cations, so they compare only between sites with like neighbours, and to about 0.03 electron. A positive imbalance makes Vzz more positive, but uneven p orbitals, which aren't counted, often outweigh it.", "At Co, P1 and P2, a coarser mesh of k-points may change the gradient by up to a quarter, or by 0.04 × 10²¹ V/m² where it is small.", "The remaining notes are on the crystal's structure and ground state.", "Another structure of this formula, one built by analogy with a form of MnCoP₂, in space group Pmc2_1, which starts out like the crystal and relaxes to a lower minimum, lies 5 meV per atom below the crystal.", "The magnetic order is undecided, since the lowest states are too close to rank with confidence. DFT often gives a metal weak moments that the real one lacks, so this one's may not be real."]}, "run_times": {"this_property": ["r²SCAN single point with electric field gradients, 2 runs (8 atoms, spin-polarised): 3.0 min (3,960 k-points) and 3.7 min (1,872 k-points) on 16 vCPUs.", "r²SCAN single point (8 atoms, 896 k-points, spin-polarised): 2.2 min on 16 vCPUs (Intel Xeon).", "Together these used 2.4 vCPU-hours."]}}